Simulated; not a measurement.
{"material": "amorphous ZrO₂", "defect": "Hf in place of Zr", "method": "These results are calculated by density functional theory, in the hybrid HSE06 unless a key names another functional. The film is modelled by 6 periodic cells, with no surface, which were chosen from 12 for a low energy and a wide gap. First the learned potential PET-MAD-S 1.6 quenched them from the melt at about 70 K/ps, with springs to keep hot anions from pairing. r²SCAN then aged each by keeping whichever of over 100 local disturbances lowered it, and r²SCAN+rVV10 relaxed it to zero stress. Plain r²SCAN then relaxed its atoms once more. Each site is a random Zr atom of a cell. The film only relaxes about the defect, and isn't melted or annealed with it, so an impurity that was there during growth may be bonded otherwise. Our plane-wave PAW DFT code relaxed each charge at fixed volume and spin, first in r²SCAN (500 eV) from distorted starts and from the neighbouring charges' structures, and then in HSE06 (450 eV) from the best of those, at Γ. Spin–orbit coupling and zero-point motion are left out. Charged cells have Kumagai and Oba's correction, and vertical levels that of Gake et al., both in our own code, with the film's dielectric constants from perturbation theory in r²SCAN, at Γ in one to three of its cells.", "known_error": "In our tests, mostly on vacancies, H and main-group guests in oxides and nitrides, a site's thermodynamic level in HSE06 moved by 0.05 eV in VASP at the same structures (root mean square), by 0.2 in a cell four times as large, and by 0.2 with 60% more starts, which moved a mean of six sites by 0.1. Most hardly moved, and a few by 1 eV or more. Those starts moved HSE06's vertical levels by 0.4 eV, and formation energies in both HSE06 and r²SCAN by 0.2, apart from two sites in Si₃N₄. Where we compared them, HSE06's gaps of such cells lay from about 1.5 eV under measured ones (SiO₂ and AlN) to about 1 over (Nb₂O₅), so whether a level near an edge is in a real film's gap isn't settled.", "check_against_measurements": "In HSE06, eleven vertical levels in amorphous oxides were 0.9 eV from measured absorption, photoemission and detrapping energies (root mean square), which misses our bar of 0.6, though an absorption also has the attraction that these leave out. The error in a change was 1.2 eV, against 2.1 for predicting none. HSE06's thermodynamic levels in two silicate glasses failed against redox potentials in melts: under 80% of pairs were in order, and changes were worse than predicting none. A melt compensates each charge and these cells don't, and the errors follow the defect's charge, by about 1 eV for each unit.", "definitions": "A level is the Fermi level at which two relaxed charges are equal in energy, whatever barrier lies between them. A vertical level keeps the atoms of its first charge, and has no attraction between electron and hole. Each method's edges are its own highest filled and lowest empty levels of the same cell with nothing added. They can be tail states, and they and the film's own traps can lie on the miscoordinated atoms that a fast quench leaves. U is the level at which a charge gains an electron less that at which it loses one. It is given only at sites where every carrier is on or beside the defect, and the spin on the Hf changes in both steps with no bond between anions made or broken, so its mean needn't be the difference of the mean levels. A carrier counts as spread if under about half of it lies in a sphere of 15 atoms' volume. So small a cell can't hold a shallow, hydrogen-like state. A state with no unpaired electron is spin-restricted. Each method has its own state of each charge, which is the lowest that it found, except that one with a spread carrier has to be 0.7 eV lower to count, and one with a carrier trapped elsewhere 0.5 eV. Charges that weren't tried can be lower, as the film itself can trap further carriers. A bond is any contact within 0.45 Å of the covalent radii's sum that no third atom bridges at over 80°. Formation energies have the Fermi level at the method's own valence edge, and exchange atoms with hcp Hf and ω-Zr. They leave out what the glass itself gained, where undoing the defect shows a gain. If the Hf held all the change, its formal valence would be the charge plus 4.", "charges_tried": ["+1", "0", "−1"], "sites": 6, "levels": [{"charges": "+1/0", "above_valence_edge_in_hse06_ev": {"mean": 0.9, "standard_deviation": 0.11, "sites": 6}, "below_conduction_edge_in_hse06_ev": {"mean": 4.31, "standard_deviation": 0.21, "sites": 6}, "above_valence_edge_by_site_in_hse06_ev": [0.9, 0.71, 1.05, 0.91, 0.95, 0.89], "above_valence_edge_where_all_carriers_are_on_or_beside_the_defect_in_hse06_ev": {"mean": 0.71, "sites": 1}, "above_valence_edge_in_r2scan_ev": {"mean": 0.24, "standard_deviation": 0.08, "sites": 6}, "notes_on_hse06": ["At 5 of the 6 sites a carrier lies mainly on the film's atoms beyond the defect's first neighbours at charge +1, in a trap that the film has anyway or that the defect made.", "At 1 of the 6 sites the spin changes on the atoms beside the Hf, and hardly on the Hf itself."]}, {"charges": "0/−1", "above_valence_edge_in_hse06_ev": {"mean": 4.67, "standard_deviation": 0.15, "sites": 6}, "below_conduction_edge_in_hse06_ev": {"mean": 0.54, "standard_deviation": 0.15, "sites": 6}, "above_valence_edge_by_site_in_hse06_ev": [4.74, 4.63, 4.85, 4.42, 4.77, 4.6], "above_valence_edge_in_r2scan_ev": {"mean": 3.81, "standard_deviation": 0.13, "sites": 6}, "notes_on_hse06": ["At all 6 sites a carrier lies mainly on the film's atoms beyond the defect's first neighbours at charge −1, in a trap that the film has anyway or that the defect made."]}], "vertical_levels": [{"from_charge": "+1", "to_charge": "0", "above_valence_edge_in_hse06_ev": {"mean": 2.2, "sites": 1}, "below_conduction_edge_in_hse06_ev": {"mean": 3.15, "sites": 1}, "above_valence_edge_by_site_in_hse06_ev": [null, 2.2, null, null, null, null], "notes_on_hse06": ["At 5 of the 6 sites there is no value, as a carrier lay away from the defect, the orbital nearest the gap wasn't the defect's, the changed state wasn't found on it, or a calculation failed. The mean leaves such sites out."]}], "states_in_hse06": [{"charge": "+1", "sites_by_where_its_carriers_lie": {"some trapped elsewhere in the film": 5, "on or beside the defect": 1}, "sites_where_it_is_the_lowest_of_the_charges_tried_somewhere_in_the_gap": 6, "sites_by_unpaired_electrons": {"1": 6}, "sites_by_element_with_most_spin": {"O": 6}, "the_guests_spin_and_bonds_are_of": "the 1 of these sites with no carrier elsewhere", "spin_on_the_added_Hf_where_the_state_has_unpaired_electrons": {"mean": -0.01, "sites": 1}, "bonds_of_the_added_Hf": {"O": {"mean_number": 7.0, "mean_length_angstrom": 2.14}}, "formation_energy_in_r2scan_ev": {"mean": -0.44, "standard_deviation": 0.1, "sites": 6}}, {"charge": "0", "sites_where_it_is_the_lowest_of_the_charges_tried_somewhere_in_the_gap": 6, "sites_by_unpaired_electrons": {"0": 6}, "bonds_of_the_added_Hf": {"O": {"mean_number": 6.3, "mean_length_angstrom": 2.11}}, "formation_energy_in_r2scan_ev": {"mean": -0.19, "standard_deviation": 0.03, "sites": 6}}, {"charge": "−1", "sites_by_where_its_carriers_lie": {"some trapped elsewhere in the film": 6}, "sites_where_it_is_the_lowest_of_the_charges_tried_somewhere_in_the_gap": 6, "sites_by_unpaired_electrons": {"1": 6}, "sites_by_element_with_most_spin": {"Zr": 6}, "spin_on_the_added_Hf_where_the_state_has_unpaired_electrons": {"mean": 0.0, "standard_deviation": 0.0, "sites": 6}, "bonds_of_the_added_Hf": {"O": {"mean_number": 6.3, "mean_length_angstrom": 2.11}}, "formation_energy_in_r2scan_ev": {"mean": 3.62, "standard_deviation": 0.13, "sites": 6}}], "film": {"cells": 6, "atoms_in_a_cell": {"O": 72, "Zr": 36}, "atoms_of_all_its_cells_by_number_of_bonds_in_r2scan": {"O": {"2": 12, "3": 262, "4": 156, "5": 2}, "Zr": {"5": 6, "6": 79, "7": 109, "8": 21, "9": 1}}, "density_in_r2scan_rvv10_g_per_cm3": 5.51, "static_dielectric_constant_in_r2scan": 21.55, "electronic_dielectric_constant_in_r2scan": 4.72, "gap_in_hse06_ev": 5.21, "gap_in_r2scan_ev": 4.05, "cells_found_to_trap_one_hole_stably_with_nothing_added_in_hse06": "6 of 6", "level_of_that_hole_above_valence_edge_in_hse06_ev": {"mean": 0.97, "standard_deviation": 0.06, "sites": 6}, "cells_found_to_trap_one_electron_stably_with_nothing_added_in_hse06": "6 of 6", "level_of_that_electron_above_valence_edge_in_hse06_ev": {"mean": 4.61, "standard_deviation": 0.12, "sites": 6}}, "run_times": ["a batch of r²SCAN relaxations in our DFT code, 57 runs (108 atoms): 10 to 570 s each on 16 vCPUs (AMD EPYC).", "a batch of HSE06 relaxations in our DFT code, 30 runs (108 atoms): 28 to 1,096 s each on 16 vCPUs (AMD EPYC).", "a batch of HSE06 single points in our DFT code, 2 runs (108 atoms): 37 to 119 s each on 16 vCPUs (AMD EPYC)."]}